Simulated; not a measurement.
{"formula": "NiRh4Zn2Sn", "space_group": "P4/mmm", "property": "electric field gradients and quadrupole couplings", "method": {"name": "r²SCAN", "program": "our DFT code", "known_error": "In our tests on 74 crystals, none a known magnet or with a U, 83 quadrupole couplings lay typically 10% from the measured ones, but small ones can be far off, and in four salts with nearly degenerate d orbitals Fe's Mössbauer splittings were mostly 1.6 to 3 times too large."}, "notes": ["The gradients are for atoms at rest. Vzz is the tensor's principal value of largest size. A coupling is the size of eQVzz/h, for the isotope's tabulated quadrupole moment Q (Stone, IAEA, INDC(NDS)-0833, 2021). A site's number counts its element's sites in the structure's order.", "Spin–orbit coupling is left out, which can move the gradients at and beside Sn. In our tests it moved some heavy elements' by next to nothing, and Bi's in Bi₂Se₃ by over half.", "The gradient at Ni is less sure than the known error says. In our repeats of gradients over 0.3 × 10²¹ V/m² that passed our other checks, our DFT code's and VASP's sizes differed by over a quarter at 17 of 48 sites of Ni and 12 of 44 of Ir, against 4% of all others.", "The gradients are those of the magnetic state, whose order, uneven filling of the orbitals or slight distortion can give a site a gradient or an asymmetry that the structure's symmetry forbids. Where it makes a site's atoms differ, the largest is given. An NQR line leaves out the hyperfine field of that order, which would split it.", "The remaining notes are on the crystal's structure and ground state.", "r²SCAN can give a metal moments that are too large, or that the real one lacks, and can choose the wrong order."], "caution": "Some of these results are doubtful; see the notes after them.", "values": {"sites": {"Ni": {"Vzz_1e21_V_per_m2": 2.21, "asymmetry": 0.0, "isotope": "61Ni", "quadrupole_coupling_size_MHz": 8.64, "highest_NQR_line_MHz": 4.32}, "Rh": {"Vzz_1e21_V_per_m2": 0.54, "asymmetry": 0.15}, "Zn1": {"Vzz_1e21_V_per_m2": -1.53, "asymmetry": 0.0, "Vzz_axis": "along c", "isotope": "67Zn", "quadrupole_coupling_size_MHz": 4.5, "highest_NQR_line_MHz": 1.35}, "Zn2": {"Vzz_1e21_V_per_m2": 1.69, "asymmetry": 0.0, "Vzz_axis": "along c", "isotope": "67Zn", "quadrupole_coupling_size_MHz": 4.99, "highest_NQR_line_MHz": 1.5}, "Sn": {"Vzz_1e21_V_per_m2": 0.59, "asymmetry": 0.0}}}, "structure": {"cell": {"a": 4.287, "c": 6.048}, "sites": [["Ni", "1a", 0, 0, 0], ["Rh", "4i", 0, 0.5, 0.2403], ["Zn", "1b", 0, 0, 0.5], ["Zn", "1c", 0.5, 0.5, 0], ["Sn", "1d", 0.5, 0.5, 0.5]], "relaxed_in": "r²SCAN", "starting_structure": "a calculated one from the Open Quantum Materials Database"}, "ground_state": {"method": "r²SCAN", "program": "our DFT code", "energy_above_hull_meV_per_atom": 42, "magnetic_order": "ferromagnetic"}, "notes_on_the_results": {"notes": ["At Ni, Rh and Sn, a coarser mesh of k-points may change the gradient by up to a quarter, or by 0.04 × 10²¹ V/m² where it is small."]}, "run_times": {"this_property": ["Our DFT code, r²SCAN single point with electric field gradients, 2 runs (8 atoms, spin-polarised): 39 s (1,694 k-points) and 66 s (3,528 k-points) on 16 vCPUs (AMD EPYC)."]}}